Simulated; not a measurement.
{"formula": "GaAlP2", "space_group": "I-42d", "property": "point defect", "of": {"defect": "P on Ga's site"}, "method": {"name": "HSE06 supercell at one k-point, with the atoms held where r²SCAN left them after a search in PBEsol, and corrected for its size", "program": "VASP 6.6.1, with our DFT code for the band gap and the permittivities, and pydefect 0.10.1 for the correction", "known_error": "This sort of defect wasn't checked systematically, but donors' levels deeper than 0.1 eV were 0.3 eV from measured ones on average, and anion vacancies' 0.5 eV."}, "notes": ["Only the nearest neighbours are listed, so longer bonds may be left out.", "The remaining notes are on the crystal's structure and ground state.", "The gap in r²SCAN is typically 20 to 30% too narrow, by our tests."], "caution": "Some of these results are doubtful; see the notes after them.", "values": {"host_band_gap_eV": 2.28, "stable_charges": [2, 1, 0, -1], "transition_levels": [{"charges": "+2/+1", "above_valence_band_eV": 1.16, "below_conduction_band_eV": 1.13}, {"charges": "+1/0", "above_valence_band_eV": 1.54, "below_conduction_band_eV": 0.75}, {"charges": "0/-1", "above_valence_band_eV": 2.05, "below_conduction_band_eV": 0.23}]}, "structure": {"cell": {"a": 5.465, "c": 10.935}, "sites": [["Ga", "4a", 0, 0, 0], ["Al", "4b", 0, 0, 0.5], ["P", "8d", 0.2496, 0.25, 0.125]], "relaxed_in": "r²SCAN", "starting_structure": "a calculated one from the Alexandria database"}, "ground_state": {"method": "r²SCAN", "program": "our DFT code", "energy_above_hull_meV_per_atom": 4, "magnetic_order": "none"}, "notes_on_the_results": {"notes": ["Charges from +2 to −2 were calculated, in a supercell of 48 atoms whose images lie 10.2 Å apart. There, at one mean-value k-point, away from Γ, VASP relaxed 17 defect structures with PBEsol, and then, with r²SCAN, the best at each charge that the defect held. A relaxation stops, often at its first step in the second functional, once it is predicted to gain under 4 meV more in the first or 8 meV in the second, and that gain is counted. One that runs out of steps may have up to 50 meV left. The size correction (after Kumagai and Oba) uses a static permittivity of 10.4.", "VASP then ran HSE06 on five of the defect's structures and on the perfect cell, with the atoms held. Those are the states that were stable in r²SCAN or might become so, and the hybrid hasn't tested any other charge. The valence-band top is the perfect cell's highest level, moved by r²SCAN's step from its k-point to the true top, and the gap of 2.3 eV is HSE06's by our DFT code.", "As the Fermi level rises through the gap, the defect's charge goes from +2 to +1, then 0, then −1. (+2/+1) lies 1.16 eV above the valence-band top and 1.13 eV below the conduction-band bottom. (+1/0) lies 1.54 eV above the valence-band top and 0.75 eV below the conduction-band bottom. (0/−1) lies 2.05 eV above the valence-band top and 0.23 eV below the conduction-band bottom.", "Counting from the valence-band top, the study from r²SCAN's energies, in the same gap, has (+2/+1) at 1.04 eV; (+1/0) at 1.48 eV; (0/−1) at 2.03 eV.", "At a charge of +2, it has 4 P at 2.24 Å, where Ga had 4 P at 2.37 Å. At a charge of +1, with one unpaired electron and 67% of the atoms' spin on three P, it has 4 P at 2.29 to 2.35 Å, where Ga had 4 P at 2.37 Å. At a charge of 0, it has 4 P at 2.33 to 2.45 Å, where Ga had 4 P at 2.37 Å. At a charge of −1, with one unpaired electron and 59% of the atoms' spin on two P, it has 3 P at 2.26 to 2.35 Å, where Ga had 4 P at 2.37 Å (of which 1 P is now 3.31 Å away), and lies 1.1 Å off the site.", "Another form of this crystal is 1 meV per atom lower, so this one may be unstable to a distortion that this supercell can't hold."]}, "run_times": {"this_property": ["Our DFT code, r²SCAN single point (8 atoms, 75 k-points): 6 s on 4 vCPUs (AMD EPYC).", "Our DFT code, HSE06 single point with band energies (8 atoms, 75 k-points, bands at 3 k-points): 28 s on 16 vCPUs (AMD EPYC).", "Our DFT code, r²SCAN single point with band energies (8 atoms, 147 k-points, bands at 4 k-points): 9 s on 4 vCPUs (AMD EPYC).", "Our DFT code, r²SCAN DFPT Γ-point phonons, permittivity and Born charges with their ground state (8 atoms, 5×5×5 k-mesh, further k-points of its own for the field's response): 27 s on 16 vCPUs (AMD EPYC).", "pydefect, finite-size charge corrections, 21 runs: 2 to 3 s each on 4 vCPUs (AMD EPYC), summing to 43 s.", "Its runs, timed or not, include those on the perfect crystal, and the semilocal search for the defect's structures."]}}